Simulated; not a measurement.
{"formula": "FeSO4·H2O", "space_group": "C2/c", "property": "lattice thermal conductivity", "of": {"temperature_K": 600}, "method": {"name": "the phonons' Boltzmann equation with three-phonon, four-phonon and isotope scattering but none by spins, and wave-like tunnelling between branches, on forces from r²SCAN+U", "program": "The DFT code, phono3py 4.13 and FourPhonon 1.3, with our own scripts for the force constants", "known_error": "In our tests near 300 K, some in PBEsol, crystals that were too anharmonic for this method or had imaginary modes came out at 0.3 to 4 times the measured value."}, "notes": ["The forces are those of the antiferromagnetic state that was calculated, at 0 K. Heat that the spins carry is left out, and so is their scattering of phonons. That scattering would lower the lattice's part, above all where the spins are disordered. In our test at 300 K, MnF₂, MnO and MnTe, and NiO and Fe₂O₃ with a U, came out at 0.7 to 1.4 times their measured conductivities, but Cr₂O₃ at 3.4 times.", "An element's sites are numbered in the order in which the structure lists them.", "Wavevectors q are in the reciprocal axes of the conventional cell.", "The remaining notes are on the crystal's structure and ground state.", "In our tests on oxides, the gap in r²SCAN with a U missed measured ones by 0.5 eV on average, and was about as often too wide as too narrow.", "r²SCAN+U can choose the wrong magnetic order, or give one to a crystal that really has none."], "caution": "Some of these results are doubtful; see the notes after them.", "values": {"conductivity_W_per_m_K": null}, "structure": {"cell": {"a": 6.983, "b": 7.675, "c": 7.635, "beta": 116.04}, "sites": [["Fe", "4c", 0.25, 0.25, 0], ["H", "8f", 0.0859, 0.033, 0.7073], ["S", "4e", 0, 0.4097, 0.25], ["O", "4e", 0, 0.8923, 0.25], ["O", "8f", 0.0158, 0.3014, 0.0986], ["O", "8f", 0.1925, 0.4759, 0.8383]], "relaxed_in": "r²SCAN+U (U = 2.5 eV on Fe)", "starting_structure": "a measured one from the Crystallography Open Database"}, "ground_state": {"method": "r²SCAN+U", "program": "dft", "energy_above_hull_meV_per_atom": 0, "magnetic_order": "antiferromagnetic"}, "notes_on_the_results": {"notes": ["The conductivity isn't settled, since the calculation gives its phonons a mean width of 26.0% of their frequencies, counting none as over 100%, which is too wide for the method, whose limit is 8%. That width may be the method's error, since the crystal has stiff bonds, with phonons up to 3493 cm⁻¹, and where such bonds swing, as in a molecular ion, this method can overstate four-phonon scattering. Without four-phonon scattering, whose calculated rates are unsure once they are so high, the mean width would be 3.9%. The fitted force constants give no imaginary phonon.", "The solution itself came to 1.88 W/(m K), as a mean over directions. That and the figures below may be far off, and count as no values. In our tests, crystals that were too anharmonic mostly came out at 0.4 to 0.9 times their measured conductivities, but CuI at 4 times. The force constants were fitted to the forces in 40 randomly displaced supercells, with Born charges found by perturbation theory with PBEsol+U, on the crystal as relaxed in that, with a U of 3.5 eV on Fe.", "By direction, the solution came to 2.46 W/(m K) along a, 1.80 along b and 2.01 along c, and its principal values are 1.17, 1.80 and 2.67. The lowest lies 22° from the normal to a and b.", "The heat capacity is 3.16 MJ/(m³ K). In displacements as large as classical thermal motion's, the cubic forces are 21% of the harmonic ones. The strongest bonds set that figure, which says little of a loosely held atom. Over all the modes, most of which carry little heat, the phonons' widths are on average 26.0% of their frequencies, and would be 3.9% without four-phonon scattering. Four-phonon collisions make 51% of the scattering of those that carry the heat.", "Half of the heat is carried by phonons below 56 cm⁻¹, and nine tenths below 258, in a spectrum that reaches 3493 and whose widest gap runs from 1581 to 3395. Half is carried by free paths of over 4.5 nm, in modes that hold 0.77% of the heat capacity. Half is carried by phonons that are faster than 2.7 km/s, and half by those that live longer than 1.5 ps. These medians follow whichever modes still carry the heat, so more scattering can raise them. Those figures are of the mean over directions. In the worst one, half of the heat is carried by modes that hold 0.38% of the heat capacity, and the carriers' velocities have a median component that way of 1.8 km/s, and their lifetimes a median of 2.2 ps. In the best, those are 0.56%, 2.2 km/s and 1.3 ps.", "By frequency, in steps of 100 cm⁻¹ from zero, the shares of the heat are 76, 11, 6, 1, 0 and 1%, with 5% above 600. By branch, counted from the lowest at each wavevector, the first 6 carry 30, 30, 15, 2, 2 and 1%, and the other 48 together 19%.", "These are the 8 modes with the largest shares of the heat on this mesh of 350 wavevectors, each with its number of equivalent wavevectors, its frequency, speed and lifetime, and their joint share: branch 2 at q = (0, 1/5, 1/5), ×4, 41 cm⁻¹, 3.8 km/s, 3.7 ps, 3.2%; branch 2 at q = (0, 0, 1/5), ×2, 30 cm⁻¹, 3.7 km/s, 6.3 ps, 3.2%; branch 2 at q = (1/7, 0, 0), ×2, 27 cm⁻¹, 3.4 km/s, 8.6 ps, 3.0%; branch 3 at q = (0, 0, 1/5), ×2, 42 cm⁻¹, 4.1 km/s, 4.7 ps, 2.9%; branch 2 at q = (1/7, 1/5, −1/5), ×4, 36 cm⁻¹, 2.8 km/s, 4.7 ps, 2.3%; branch 1 at q = (0, 1/5, 0), ×2, 27 cm⁻¹, 3.0 km/s, 6.8 ps, 2.3%; branch 2 at q = (1/7, 1/5, 0), ×4, 38 cm⁻¹, 3.1 km/s, 3.6 ps, 2.1%; branch 3 at q = (0, 1/5, 0), ×2, 41 cm⁻¹, 4.6 km/s, 2.6 ps, 2.1%. The modes nearest Γ also stand for the longer waves that the mesh misses, so their shares, and those of the lowest frequencies, depend on the mesh. The four-phonon rates are sampled at random, so the lifetime and share of a mode that is scattered mostly that way can be far off.", "It would be 61% higher without four-phonon scattering, the same with one isotope of each element, and the same by relaxation times. Tunnelling between modes gives 65% of it, or 1.2 W/(m K), which is left out of the shares of the heat above. Our own correction for the longest sound waves, which phono3py's mesh samples poorly, gives 6% of the conductivity. In grains of 100 nm, whose walls scatter every phonon, it is 1.83 W/(m K), or 97% as much. That includes 1.2 W/(m K) of tunnelling, which was calculated again with the walls' scattering added to the modes' widths. Of the heat in those grains, tunnelling aside, half is carried below 59 cm⁻¹ and nine tenths below 265, and the lowest three branches carry 73%. With tunnelling, the conductivity within such a grain is 2.40 W/(m K) along a, 1.75 along b and 1.95 along c. Tunnelling isn't calculated again for the mean values without four-phonon scattering and with one isotope of each element, but is held at 1.2 W/(m K).", "By the fitted force constants, the lowest optical mode at Γ is 67 cm⁻¹, with 88% of its kinetic energy on O (65% on O2 and 18% on O3) and 12% on S; and the lowest mode of the waves that double the cell, at q = (0, 0, 1/2), is 53 cm⁻¹, with 59% of its kinetic energy on O (38% on O2 and 18% on O3), 20% on S and 20% on Fe. A mode can be low because its atoms are heavy, so these shares needn't show which atom is held most loosely.", "At 600 K its phonons are strongly damped. Heat then also shifts their frequencies, which is left out, and can change the value by a third or more. The widths and the four-phonon share may be too high, and the conductivity too low, since the crystal has stiff bonds, with phonons up to 3493 cm⁻¹, and where such bonds swing, as in a molecular ion, this method can overstate four-phonon scattering. Hydrogen's zero-point motion is large, and its effect on the force constants is left out. In our test, r²SCAN gave LiH 1.5 times its measured conductivity, and NaH 3 times a pressed pellet's.", "A separate calculation of its harmonic spectrum, by frozen waves, found no imaginary mode at its own wavevectors."]}, "run_times": {"this_property": ["Drawing of randomly displaced supercells: 3 s on 4 vCPUs (Intel Xeon).", "r²SCAN+U single point, 44 runs (spin-polarised): from 39 s (108 atoms, 4 k-points) to 5.3 min (180 atoms, 2×2×2 k-mesh) on 16 vCPUs (AMD EPYC), summing to 78 min.", "PBEsol+U single point, 3 runs (36 atoms, spin-polarised): from 9 s (36 k-points) to 19 s (120 k-points) on 16 vCPUs (AMD EPYC), summing to 37 s.", "PBEsol+U search for the lowest filling of the orbitals (36 atoms, 8 k-points, spin-polarised, light settings): 41 s on 4 vCPUs (AMD EPYC).", "PBEsol+U relaxation (36 atoms, 36 k-points, spin-polarised, 8 steps): 25 s on 16 vCPUs (AMD EPYC).", "PBEsol+U single point with band energies, 2 runs (36 atoms, 120 k-points, spin-polarised): 19 s (bands at 28 k-points) and 38 s (bands at 76 k-points) on 16 vCPUs (AMD EPYC).", "PBEsol+U DFPT permittivity and Born charges with their ground state (36 atoms, 36 k-points, further k-points of its own for the field's response, spin-polarised): 92 s on 16 vCPUs (AMD EPYC).", "phono3py and FourPhonon, phonon Boltzmann transport with three-phonon scattering and randomly sampled four-phonon processes, after a fit of force constants to given forces (18 atoms, 350 three-phonon q-points): 9.4 min on 16 vCPUs (AMD EPYC).", "Together these used 24 vCPU-hours."]}}